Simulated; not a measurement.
{"formula": "TiV3Mn4", "space_group": "Pmmm", "property": "magnetic ground state among collinear orders", "method": {"name": "r²SCAN", "program": "dft", "known_error": "On metals of V to Ni other than oxides and halides in our tests, it told rightly whether a magnet has a net moment or is an antiferromagnet in 82 of 96, made strong magnets' net moments 14% too large on average, and gave moments to 13 of 22 that have no magnetic order. Its competing phases and elements may have used any of our builds. Put on one zero, their energies agreed within 0.13 meV per atom in nine of ten, but about one magnetic run in fifty ended in another state."}, "notes": ["The moments are spins alone, and a site's is that within a sphere whose radius is about 0.4 of its atom's shortest bond.", "A label such as V1 counts that element's sites, in the structure's order.", "Moments that are too large can reverse the polarisation's sign, as they do in iron.", "In our tests r²SCAN made most magnetic metals' net moments too large, a few by over half. A weak moment can be several times too large, and even a large one may not be real.", "r²SCAN's large moments on V made several metals' volumes over 5% too large in our tests."], "caution": "Some of these results are doubtful; see the notes after them.", "structure": {"cell": {"a": 2.984, "b": 4.193, "c": 8.453}, "sites": [["Ti", "1a", 0, 0, 0], ["V", "1c", 0, 0, 0.5], ["V", "2r", 0, 0.5, 0.2484], ["Mn", "1f", 0.5, 0.5, 0], ["Mn", "1h", 0.5, 0.5, 0.5], ["Mn", "2s", 0.5, 0, 0.2571]], "relaxed_in": "r²SCAN", "starting_structure": "a calculated one from the Alexandria database"}, "values": {"magnetic_order": "ferrimagnetic", "kind_of_order_is_decided_in_this_method": true, "net_moment_μB_per_formula_unit": 1.41, "magnetisation_T": 0.16, "site_moments_μB": {"Ti": -0.89, "V1": -1.86, "V2": -1.89, "Mn1": 2.1, "Mn2": 2.63, "Mn3": 2.44}, "spin_polarisation_at_fermi_level_percent": -24, "list_of_orders": [{"order": "the ground state's order (spins opposed in all of the Mn3–V1 pairs at 2.54 Å and all of the Mn2–V1 pairs at 2.57 Å)", "energy_meV_per_magnetic_atom": 0}, {"order": "spins opposed in all of the Mn3–V1 pairs at 2.54 Å and half of the Mn2–V1 pairs at 2.57 Å (0.5 μB on V and 0.6 to 1.1 μB on Mn)", "energy_meV_per_magnetic_atom": 180}, {"order": "no moments", "energy_meV_per_magnetic_atom": 183}]}, "ground_state": {"method": "r²SCAN", "program": "dft", "energy_above_hull_meV_per_atom": 8}, "notes_on_the_results": {"notes": ["By their coarse meshes of k-points, the list's energies can be several meV off.", "The polarisation is averaged over about 0.1 eV, and is negative since it favours the minority spin.", "Spins are opposed in all of the Mn3–V1 pairs at 2.54 Å and in all of the Mn2–V1 pairs at 2.57 Å.", "This is the lowest state found from 62 collinear starts. The list's distances and energies, per V or Mn atom, are from rougher runs with fewer k-points, on the structure relaxed from parallel spins. Some spins of a parallel start turned over by themselves, so there is no relaxed parallel state to compare with."]}}